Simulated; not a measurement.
{"formula": "RbNaY2F8", "space_group": "Pmmm", "property": "refractive index and optical absorption", "method": {"name": "r²SCAN by independent particles, moved to HSE06's gap, without excitons, local fields, phonons or spin–orbit coupling", "program": "dft", "known_error": "In our tests on 54 crystals with direct gaps over 1.2 eV, it missed the refractive index measured below the gap by 3% on average, while Abbe numbers were about a quarter too high, and absorption near the edge was often only half the measured."}, "notes": ["The onsets rest on HSE06's gap, which is too narrow in such halides, and leave out excitons, which lower a real edge and so take back part of that error. In our tests on five, that gap lay from 1.5 eV under the measured edge of absorption to 0.3 above it.", "The remaining notes are on the crystal's structure and ground state.", "The gap of a halide in r²SCAN is typically 25 to 35% too narrow, by our tests."], "structure": {"cell": {"a": 3.845, "b": 6.069, "c": 7.654}, "sites": [["Rb", "1a", 0, 0, 0], ["Na", "1c", 0, 0, 0.5], ["Y", "2t", 0.5, 0.5, 0.256], ["F", "2o", 0.5, 0.302, 0], ["F", "2p", 0.5, 0.2815, 0.5], ["F", "4u", 0, 0.2925, 0.2643]], "relaxed_in": "r²SCAN", "starting_structure": "a calculated one from the Alexandria database"}, "values": {"refractive_index_at_long_wavelengths": 1.47, "electronic_permittivity": 2.16, "refractive_index_at_589_nm": 1.48, "refractive_index_at_589_nm_by_polarisation": {"along a": 1.48, "along b": 1.47, "along c": 1.48}, "birefringence_at_long_wavelengths": 0.007, "birefringence_at_589_nm": 0.007, "abbe_number": 96, "onset_of_direct_absorption_at_1_per_μm_eV": 9.14, "onset_above_band_gap_eV": 0.53, "onset_of_direct_absorption_at_10_per_μm_eV": 9.79, "direct_absorption_at_589_nm_per_μm": 0, "efficiency_of_an_ideal_solar_cell_0.5_μm_thick_by_direct_absorption_percent": 0.0}, "ground_state": {"method": "r²SCAN", "program": "dft", "energy_above_hull_meV_per_atom": 66, "magnetic_order": "none"}, "notes_on_the_results": {"notes": ["Every transition is moved up by 1.39 eV, which makes the least direct gap 8.94 eV, as in HSE06. The band gap in HSE06 is 8.61 eV, and without phonons nothing is absorbed between the two.", "The transition across r²SCAN's least direct gap, at Γ, is weak: its Kane energy 2|p|²/m is 0.49 eV, as a mean over polarisations (0.00 along a, 1.5 along b and 0.00 along c). The first transition at that point whose mean Kane energy is 1 eV or more lies 0.21 eV higher.", "Some polarisation reaches 1 per μm at 9.02 eV, and at 9.17 eV all of them do, a spread of 0.15 eV. By axis, it is first reached at 9.14 eV along a, 9.02 eV along b and 9.17 eV along c.", "Up to 16 eV, the mean ε₂, smoothed by 0.1 eV, has peaks of 3.0 at 12.7 eV and 3.0 at 13.4 eV."]}, "run_times": {"this_property": ["HSE06 single point with band energies (12 atoms, 45 k-points, bands at 9 k-points): 6 s on 16 vCPUs (AMD EPYC).", "r²SCAN single point with independent-particle optics (12 atoms, 96 k-points, 48-point k-mesh for the optics, 104 bands, k·p interpolation between the k-points): 79 s on 4 vCPUs (Intel Xeon).", "r²SCAN single point with independent-particle optics (12 atoms, 96 k-points, 1 k-point for the optics, 41 empty bands): 21 s on 4 vCPUs (Intel Xeon).", "Together these used 8.3 vCPU-minutes."]}}